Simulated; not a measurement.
{"material": "amorphous SiO₂/largely crystalline HfO₂ with an oxide layer of 75% Dy and 25% Zr", "family": "dipole layers between amorphous silica and largely crystalline hafnia", "design": {"dopant": "Dy", "codopant": "Zr", "share": 25}, "added_cations_1e14_per_cm2": {"Dy": 5.44, "Zr": 1.81}, "method": "Learned potentials made this structure. NEP89 quenched the two films, and PET-MAD relaxed them, and then, with every mass set to 25 u, melted the middle of the stack at 5000 K, held it at 3200 K for 4.5 ps, cooled it to 1400 K in 9 ps and then to 100 K, and relaxed it. r²SCAN in our DFT code at 500 eV (PAW, Γ point, dipole correction) then relaxed it for up to 12 steps, towards 0.12 eV/Å. Atoms tagged 0 stayed where the potentials put them, and those tagged 2 moved as one body. The undoped stacks' and crystalline oxides' values were calculated beforehand in our DFT code, with the same PAW files. A threshold shift is the vacuum step of a blank, which is the same stack with a layer of HfO₂, less this stack's. The learned potential is poor for open 4f shells, so it melted Y in place of Dy, and only the DFT relaxation tells the two apart. There Dy is trivalent, with its 4f electrons held in the core, so their levels are left out of the gap.", "check_against_measurements": "This method missed its check: for six elements, differences between mean shifts were 0.32 V off, where 0.25 was allowed and predicting no change gives 0.44. That supports a large change's direction, and not its size. The other quantities are unchecked. Measured with Dy alone, in other stacks: about −0.25 V from a 1 nm cap, of which an unknown share reached the interface (Van Elshocht et al., Journal of Vacuum Science and Technology B 27, 209, 2009). No measured shift was compared for Zr.", "limits": "There is no silicon channel, gate metal or fixed charge, and the layer was put at the interface by hand. The potentials have no explicit long-range electrostatics. PET-MAD's energies favour large dipoles more than r²SCAN's do, so it probably exaggerates differences between layers. The slab's free faces can set its gap. The melt's height is fixed by an assumed volume for each oxide, which the added thickness mostly repeats.", "note": "This is one small glass. Its step scatters from glass to glass by 0.6 to 1.2 V, depending on the layer, so only the mean of many is a prediction. A state's shares are as our DFT code divides it among the atoms, and another division would give other shares.", "caution": "Some of these results are doubtful; see the notes after them.", "zero_of_the_shifts": "The blank only adds HfO₂ to HfO₂, which should shift nothing, yet its vacuum step lies 0.26 ± 0.05 V from that of the stack with no layer, for an unknown cause. So the zero of these shifts is unsure by about that much, and those from the blank were mostly more negative than the measured ones.", "threshold_shift_of_all_cells_V": {"mean": -0.361, "standard_error": 0.074, "cells": 127, "mean_from_the_stack_with_no_layer": -0.1}, "r2SCAN": {"vacuum_step_hafnia_less_silica_eV": -2.291, "slab_gap_eV": 3.637, "highest_filled_state_shares": {"O": 0.94, "Si": 0.03, "Hf": 0.0, "Dy": 0.02, "Zr": 0.0}, "lowest_empty_state_shares": {"O": 0.39, "Si": 0.0, "Hf": 0.47, "Dy": 0.01, "Zr": 0.13}, "threshold_shift_V": 0.395, "largest_force_left_eV_per_angstrom": 0.11, "dopants": {"Dy": {"effective_coordination_number": 5.35, "oxygen_bond_angstrom": 2.278, "share_of_its_oxygens_on_Si": 0.48, "share_of_its_oxygens_on_Hf": 0.63}, "Zr": {"effective_coordination_number": 5.49, "oxygen_bond_angstrom": 2.088, "share_of_its_oxygens_on_Si": 0.2, "share_of_its_oxygens_on_Hf": 0.7}}, "Si_O_Si_bridges": 39, "oxygens_on_one_Si": 18, "O_O_bonds": 0}, "structure_from_the_learned_potentials": {"cell_angstrom": [10.5, 10.5, 29.0], "elements": "O O O O Si Si O Si Si Si Si O O Si O O O O Si O O O Si O O O Si Si O Si Si Si Si O O O O Si O O O Si O Si O O O O Si O O O O O O Si Si O Si O O O O O Si O O O O Si O O Hf O O O O O O O O O O O O O O Hf O Hf O Hf O O Hf O O O O O Hf Hf O Hf O O O O O Hf O Hf Hf Hf O Hf O Hf O Hf O O O O O O Hf Hf Hf O Hf O O O Hf Hf Hf O O O O Hf Hf O Dy O O Dy Dy Zr O O Dy O O O O Zr O O Dy O O Dy O", "tags": "111001101011111101001001001001000101011101111011100000110100111010100101112111121122211222112212121121212222222112221212121211122212112121121112111111111111111111111", "positions_angstrom": [[2.261, 3.412, 10.605], [10.039, 9.502, 12.374], [9.911, 6.73, 12.51], [1.158, 9.436, 7.228], [10.282, 9.322, 8.034], [6.51, 4.087, 11.074], [1.914, 8.06, 11.985], [3.871, 9.848, 6.542], [3.504, 3.215, 11.646], [7.702, 5.45, 6.493], [4.261, 0.006, 9.411], [4.161, 7.291, 10.78], [1.316, 5.766, 10.999], [9.626, 9.359, 13.938], [3.401, 4.305, 12.9], [0.909, 3.432, 13.418], [6.388, 6.367, 6.294], [0.081, 1.158, 11.184], [8.786, 3.986, 8.886], [4.925, 8.612, 6.372], [10.298, 4.266, 9.436], [4.45, 1.598, 8.863], [5.206, 7.167, 7.055], [8.206, 10.404, 10.705], [5.641, 7.363, 8.62], [8.546, 9.056, 5.454], [2.033, 4.49, 13.786], [4.771, 2.083, 7.35], [7.656, 3.997, 5.759], [1.344, 4.583, 9.915], [1.164, 9.407, 5.616], [3.706, 4.853, 7.95], [9.131, 0.048, 5.857], [4.72, 5.061, 9.177], [3.899, 6.18, 7.014], [7.7, 3.596, 10.064], [9.299, 10.493, 7.486], [6.728, 10.012, 11.242], [4.226, 8.89, 12.975], [5.762, 10.131, 9.907], [9.624, 7.906, 7.573], [9.804, 10.293, 10.924], [1.595, 6.063, 13.684], [8.423, 6.265, 17.6], [3.354, 9.904, 10.667], [0.422, 7.996, 5.208], [3.187, 1.79, 12.36], [6.319, 5.718, 10.891], [5.244, 6.436, 9.908], [3.931, 3.467, 7.118], [6.352, 2.299, 7.218], [4.395, 0.877, 6.307], [0.125, 0.099, 5.15], [2.744, 9.601, 5.357], [0.08, 8.27, 14.664], [1.875, 3.606, 16.724], [9.46, 7.758, 5.938], [8.102, 8.774, 14.292], [7.792, 2.586, 6.564], [8.871, 6.288, 5.717], [6.258, 0.446, 12.492], [6.69, 8.5, 11.86], [7.032, 3.778, 12.562], [8.246, 1.367, 5.575], [3.424, 8.521, 11.576], [8.867, 2.793, 7.775], [2.333, 4.352, 15.394], [2.251, 5.004, 8.649], [7.91, 5.144, 8.099], [0.981, 6.732, 12.253], [3.472, 9.816, 8.13], [10.411, 9.447, 9.642], [2.148, 4.15, 19.469], [8.427, 4.849, 18.474], [1.56, 9.581, 23.847], [8.356, 4.352, 15.114], [5.173, 7.692, 18.506], [5.771, 9.96, 15.111], [3.062, 6.462, 17.438], [6.802, 6.083, 23.85], [0.439, 9.591, 20.263], [3.061, 9.095, 17.298], [1.874, 7.831, 22.03], [9.617, 9.586, 23.797], [9.614, 6.09, 23.804], [8.098, 9.568, 20.133], [5.687, 10.02, 19.429], [5.654, 0.834, 23.418], [4.404, 4.341, 21.837], [8.246, 6.087, 22.328], [9.556, 0.809, 18.756], [6.708, 8.049, 19.827], [4.404, 0.834, 21.832], [7.13, 4.336, 22.034], [9.921, 9.058, 18.754], [7.129, 0.835, 22.034], [2.778, 5.969, 20.136], [4.36, 6.093, 23.795], [6.997, 6.121, 20.338], [3.179, 3.375, 17.703], [5.658, 4.335, 23.422], [4.014, 0.786, 19.563], [7.128, 7.835, 22.036], [6.848, 4.218, 19.766], [1.877, 0.834, 22.03], [9.656, 0.835, 21.844], [9.616, 2.585, 23.799], [6.803, 9.585, 23.85], [1.875, 4.337, 22.024], [2.992, 9.583, 22.314], [4.361, 9.586, 23.787], [0.587, 1.034, 20.148], [6.104, 8.251, 13.75], [0.412, 0.833, 23.425], [9.656, 4.337, 21.845], [5.654, 7.834, 23.422], [4.356, 0.856, 17.335], [0.412, 4.334, 23.426], [0.378, 9.61, 17.014], [0.41, 7.832, 23.428], [5.548, 4.556, 18.336], [1.558, 6.08, 23.848], [7.178, 10.03, 17.377], [1.559, 2.587, 23.841], [6.696, 6.334, 13.953], [0.464, 3.058, 19.757], [1.955, 0.308, 16.754], [2.995, 6.085, 22.317], [8.244, 9.585, 22.326], [4.362, 2.586, 23.786], [7.321, 0.821, 19.072], [6.803, 2.585, 23.846], [2.476, 0.509, 14.841], [2.054, 0.837, 18.758], [8.246, 2.585, 22.324], [2.858, 7.739, 19.093], [2.993, 2.586, 22.312], [3.208, 9.484, 20.186], [8.074, 2.611, 20.116], [9.657, 7.832, 21.844], [0.931, 7.647, 18.59], [5.007, 6.133, 16.953], [5.178, 9.354, 16.997], [4.404, 7.833, 21.834], [0.984, 1.353, 13.101], [0.968, 4.527, 17.729], [9.643, 0.402, 14.503], [4.493, 0.689, 13.709], [8.933, 6.459, 14.376], [6.61, 4.263, 14.399], [7.47, 2.153, 17.367], [8.418, 7.553, 18.664], [1.213, 7.443, 16.372], [3.089, 2.561, 20.269], [5.667, 2.146, 19.258], [9.69, 6.487, 16.609], [5.943, 2.198, 15.133], [5.322, 2.786, 17.116], [7.057, 6.394, 16.8], [0.974, 2.252, 16.586], [9.618, 3.042, 17.977], [5.005, 7.731, 15.732], [5.027, 3.327, 11.08], [7.596, 0.667, 15.481], [5.076, 4.461, 15.844]]}, "structure_after_r2SCAN": {"cell_angstrom": [10.5, 10.5, 29.0], "elements": "O O O O Si Si O Si Si Si Si O O Si O O O O Si O O O Si O O O Si Si O Si Si Si Si O O O O Si O O O Si O Si O O O O Si O O O O O O Si Si O Si O O O O O Si O O O O Si O O Hf O O O O O O O O O O O O O O Hf O Hf O Hf O O Hf O O O O O Hf Hf O Hf O O O O O Hf O Hf Hf Hf O Hf O Hf O Hf O O O O O O Hf Hf Hf O Hf O O O Hf Hf Hf O O O O Hf Hf O Dy O O Dy Dy Zr O O Dy O O O O Zr O O Dy O O Dy O", "tags": "111001101011111101001001001001000101011101111011100000110100111010100101112111121122211222112212121121212222222112221212121211122212112121121112111111111111111111111", "positions_angstrom": [[2.247, 3.402, 10.542], [10.17, 9.666, 12.256], [9.979, 6.922, 12.368], [1.158, 9.436, 7.228], [10.282, 9.322, 8.034], [6.541, 4.06, 11.0], [2.017, 8.136, 11.914], [3.871, 9.848, 6.542], [3.546, 3.288, 11.514], [7.702, 5.45, 6.493], [4.312, 0.012, 9.361], [4.254, 7.32, 10.811], [1.362, 5.792, 10.967], [9.818, 9.527, 13.818], [3.456, 4.478, 12.661], [1.007, 3.554, 13.306], [6.388, 6.367, 6.294], [0.164, 1.29, 11.021], [8.786, 3.986, 8.886], [4.925, 8.612, 6.372], [10.285, 4.296, 9.448], [4.45, 1.598, 8.863], [5.206, 7.167, 7.055], [8.303, 10.504, 10.546], [5.641, 7.363, 8.62], [8.546, 9.056, 5.454], [2.134, 4.621, 13.612], [4.771, 2.083, 7.35], [7.656, 3.997, 5.759], [1.332, 4.598, 9.893], [1.164, 9.407, 5.616], [3.706, 4.853, 7.95], [9.131, 0.048, 5.857], [4.698, 5.075, 9.193], [3.899, 6.18, 7.014], [7.713, 3.534, 10.019], [9.299, 10.493, 7.486], [6.844, 10.026, 11.04], [4.361, 8.978, 12.931], [5.842, 10.121, 9.744], [9.624, 7.906, 7.573], [9.894, 10.414, 10.805], [1.624, 6.179, 13.61], [8.72, 6.475, 17.418], [3.471, 9.97, 10.671], [0.422, 7.996, 5.208], [3.265, 1.897, 12.289], [6.372, 5.692, 10.842], [5.277, 6.438, 9.902], [3.931, 3.467, 7.118], [6.352, 2.299, 7.218], [4.395, 0.877, 6.307], [0.125, 0.099, 5.15], [2.744, 9.601, 5.357], [0.274, 8.437, 14.517], [2.165, 3.769, 16.51], [9.46, 7.758, 5.938], [8.287, 8.977, 14.155], [7.792, 2.586, 6.564], [8.871, 6.288, 5.717], [6.37, 0.413, 12.322], [6.839, 8.515, 11.658], [7.078, 3.722, 12.468], [8.246, 1.367, 5.575], [3.54, 8.581, 11.561], [8.867, 2.793, 7.775], [2.629, 4.454, 15.156], [2.251, 5.004, 8.649], [7.91, 5.144, 8.099], [1.044, 6.845, 12.149], [3.472, 9.816, 8.13], [10.497, 9.464, 9.62], [2.493, 4.408, 19.214], [8.716, 5.068, 18.285], [1.995, 9.844, 23.58], [8.619, 4.533, 14.916], [5.491, 7.925, 18.296], [6.005, 10.176, 14.94], [3.366, 6.667, 17.233], [7.237, 6.345, 23.583], [0.841, 9.827, 20.007], [3.362, 9.312, 17.114], [2.309, 8.093, 21.763], [10.052, 9.848, 23.53], [10.049, 6.353, 23.538], [8.471, 9.807, 19.896], [6.047, 10.264, 19.229], [6.09, 1.096, 23.152], [4.84, 4.603, 21.57], [8.682, 6.349, 22.061], [9.91, 1.038, 18.524], [7.024, 8.298, 19.608], [4.839, 1.096, 21.565], [7.565, 4.598, 21.767], [10.252, 9.254, 18.56], [7.564, 1.097, 21.767], [3.172, 6.215, 19.896], [4.795, 6.356, 23.528], [7.251, 6.365, 20.1], [3.481, 3.559, 17.469], [6.094, 4.597, 23.155], [4.378, 1.044, 19.309], [7.564, 8.098, 21.77], [7.142, 4.45, 19.553], [2.313, 1.096, 21.763], [10.092, 1.097, 21.577], [10.051, 2.847, 23.532], [7.238, 9.848, 23.583], [2.31, 4.6, 21.758], [3.427, 9.845, 22.047], [4.796, 9.848, 23.52], [0.959, 1.271, 19.873], [6.31, 8.435, 13.578], [0.847, 1.095, 23.158], [10.091, 4.6, 21.578], [6.089, 8.097, 23.156], [4.712, 1.071, 17.137], [0.848, 4.596, 23.159], [0.662, 9.759, 16.81], [0.845, 8.094, 23.161], [5.84, 4.786, 18.135], [1.994, 6.342, 23.581], [7.488, 10.237, 17.163], [1.994, 2.849, 23.574], [6.917, 6.507, 13.795], [0.828, 3.292, 19.518], [2.195, 0.468, 16.545], [3.43, 6.347, 22.05], [8.68, 9.847, 22.059], [4.797, 2.848, 23.519], [7.673, 1.056, 18.836], [7.238, 2.847, 23.579], [2.684, 0.614, 14.659], [2.429, 1.082, 18.521], [8.682, 2.847, 22.058], [3.156, 7.997, 18.86], [3.429, 2.849, 22.045], [3.585, 9.74, 19.942], [8.44, 2.862, 19.863], [10.092, 8.094, 21.577], [1.233, 7.821, 18.374], [5.309, 6.349, 16.766], [5.482, 9.569, 16.8], [4.839, 8.096, 21.567], [1.098, 1.485, 12.923], [1.284, 4.75, 17.479], [9.873, 0.569, 14.38], [4.677, 0.849, 13.558], [9.127, 6.658, 14.286], [6.852, 4.467, 14.233], [7.799, 2.361, 17.13], [8.728, 7.764, 18.467], [1.486, 7.555, 16.157], [3.478, 2.846, 20.008], [6.025, 2.392, 19.037], [9.995, 6.643, 16.442], [6.163, 2.392, 14.964], [5.621, 3.004, 16.907], [7.377, 6.605, 16.582], [1.246, 2.428, 16.41], [9.918, 3.267, 17.762], [5.299, 7.936, 15.552], [5.073, 3.301, 10.977], [7.83, 0.884, 15.28], [5.338, 4.681, 15.66]]}, "notes_on_the_results": {"known_limit": "Where our DFT code holds a lanthanide's 4f shell in the core, it uses pslibrary's PAW files with an added f projector. That projector was set by agreement with VASP, so a repeat in VASP isn't wholly independent. "}, "run_times": ["melt and quench of 2 cells with the learned potential PET-MAD, 64 runs (165 atoms): 3,005 to 5,240 s each on 4 vCPUs (AMD EPYC).", "r²SCAN relaxation in our DFT code, 128 runs (165 atoms): 149 to 958 s each on 16 vCPUs (AMD EPYC, Intel Xeon).", "HSE06 single point in our DFT code, 4 runs (165 atoms): 611 to 1,019 s each on 16 vCPUs (AMD EPYC, Intel Xeon)."]}